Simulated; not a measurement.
{"formula": "BaSn2O3", "space_group": "Pnn2", "property": "relaxed structure and formation energy", "method": {"name": "r²SCAN", "program": "dft", "known_error": "On oxides and halides in our tests, it missed measured formation enthalpies by 0.07 eV per atom and volumes by 1% on average. Its competing phases and elements may have used any of our builds. Put on one zero, their energies agreed within 0.13 meV per atom in nine of ten, but about one magnetic run in fifty ended in another state."}, "notes": ["A learned potential took the relaxation's first steps, and DFT finished it. No distortion of lower symmetry was looked for, except any that an order of spins or orbitals brings, so the crystal may be unstable against one.", "The values with spin–orbit coupling rest on a further run, with no atom moved. All the others leave it out.", "The hull is built from a list of measured and predicted phases of these elements, in the same method. Most of those were relaxed by a learned potential and then loosely by DFT, which in a few left the potential's cell as it was.", "A label such as Ba1 counts that element's sites, in the structure's order.", "The formation energy is relative to bcc Ba, grey Sn and O₂ molecules."], "values": {"formation_energy_eV_per_atom": -1.954, "energy_above_hull_meV_per_atom": 98, "cohesive_energy_eV_per_atom": 4.8, "band_gap_eV": 0.9, "gap_is_direct": false, "least_direct_gap_eV": 1.62, "density_g_per_cm3": 5.47, "volume_Å3_per_atom": 21.4, "magnetic_order": "none", "formation_energy_with_spin_orbit_eV_per_atom": -1.948, "band_gap_with_spin_orbit_eV": 0.9, "least_direct_gap_with_spin_orbit_eV": 1.61, "dimensions_of_bonding": 3, "is_polar": true, "nearest_neighbours_Å": {"Sn–O": 2.02, "Ba–O": 2.59}, "neighbours": {"Ba1": "4 O (2 at 2.59 and 2 at 2.68 Å) [BaO₄, with angles of 79, 81, 111 and 145°]", "Ba2": "6 O (2 at 2.68, 2 at 2.73 and 2 at 2.93 Å)", "Sn1 and Sn2": "3 O at 2.02 to 2.11 Å [distorted SnO₃ trigonal pyramid]", "O1": "2 Sn at 2.02 and 2.04 Å (153° apart) and 1 Ba at 2.93 Å", "O2 and O3": "2 Sn at 2.09 to 2.11 Å (98 to 99° apart) and 2 Ba at 2.59 to 2.73 Å"}, "shortest_distances_of_other_pairs_Å": {"Sn–Sn": 3.18, "Ba–Sn": 3.81}, "lowest_mixture_of_other_formulas": [{"formula": "BaSnO3", "space_group": "Pm-3m", "share_of_atoms": 0.833, "formation_energy_eV_per_atom": -2.463, "structure_is_from": "the Materials Project"}, {"formula": "Sn", "share_of_atoms": 0.167}], "energy_above_that_mixture_meV_per_atom": 98}, "structure": {"cell": {"a": 5.822, "b": 10.691, "c": 8.25}, "sites": [["Ba", "2a", 0, 0, 0], ["Ba", "2a", 0, 0, 0.4931], ["Sn", "4c", 0.0041, 0.3203, 0.7409], ["Sn", "4c", 0.0288, 0.3261, 0.2202], ["O", "4c", 0.087, 0.3442, 0.977], ["O", "4c", 0.1229, 0.8618, 0.7579], ["O", "4c", 0.1496, 0.1411, 0.2463]], "relaxed_in": "r²SCAN", "before_relaxation": {"source": "a calculated one from the Open Quantum Materials Database", "space_group": "Pnn2", "cell": {"a": 5.833, "b": 10.76, "c": 8.233}, "sites": [["Ba", "2a", 0, 0, 0], ["Ba", "2a", 0, 0, 0.4922], ["Sn", "4c", 0.0059, 0.3207, 0.7347], ["Sn", "4c", 0.027, 0.3267, 0.2168], ["O", "4c", 0.0981, 0.3465, 0.9719], ["O", "4c", 0.1214, 0.862, 0.7582], ["O", "4c", 0.1485, 0.1405, 0.2445]]}}, "notes_on_the_results": {"notes": ["Through its 4 O, Ba1 shares edges with 2 Ba, and corners with 8 Sn. Through its 6 O, Ba2 shares edges with 2 Ba and 2 Sn, and corners with 8 Sn. Through its 3 O, Sn1 shares an edge with 1 Sn, and corners with 5 Ba and 1 Sn (Sn–O–Sn 153°). Through its 3 O, Sn2 shares edges with 1 Ba and 1 Sn, and corners with 3 Ba and 1 Sn (Sn–O–Sn 153°).", "Another structure of this formula, one from OQMD in space group C2/c, lies 15 meV per atom below the crystal. That structure has a formation energy of −1.969 eV per atom and 20.9 Å³ per atom, and is listed with 12 atoms in its primitive cell. On its own mesh of k-points, that structure's gap is 1.4 eV in r²SCAN.", "No moments survive from a start with parallel spins.", "The band gap is indirect, from Γ to the zone-boundary point k = (0.5, 0.5, 0.5). The least direct gap lies at a point near k = (0.5, 0.5, 0.21). Here k is in the reciprocal axes of the conventional cell.", "At its size, the gap in r²SCAN is typically 20 to 40% too narrow, by our tests, and can be under half the real one."]}, "run_times": {"relaxation_and_ground_state": ["The learned potential PET-MAD, first guess at the structure, which DFT may not use (24 atoms): 11 s on 4 vCPUs (AMD EPYC).", "r²SCAN single point, 2 runs (24 atoms): 15 s (12 k-points) and 47 s (24 k-points, spin-polarised) on 4 vCPUs (AMD EPYC).", "r²SCAN single point (24 atoms, 80 k-points): 16 s on 16 vCPUs (AMD EPYC).", "r²SCAN relaxation (24 atoms, 54 k-points, 6 steps): 26 s on 16 vCPUs (AMD EPYC).", "r²SCAN single point with band energies, 3 runs (24 atoms, 24 k-points): from 15 s (bands at 31 k-points) to 29 s (bands at 59 k-points) on 16 vCPUs (AMD EPYC), summing to 59 s.", "r²SCAN single point with band energies (24 atoms, 24 k-points, bands at 7 k-points): 27 s on 4 vCPUs (AMD EPYC).", "r²SCAN+SOC single point with band energies (24 atoms, 12 k-points, bands at 14 k-points): 28 s on 16 vCPUs (AMD EPYC).", "Together these used 41 vCPU-minutes."]}}